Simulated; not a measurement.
{"formula": "Ca2ZnSnO5", "space_group": "Cmc2_1", "property": "band gap under pressure", "method": {"name": "r²SCAN, from cells of slightly less and more volume with the shape and atoms relaxed, at 0 K", "program": "dft", "known_error": "In our tests of r²SCAN on nine mostly stiff crystals without moments, the gap's dE/d ln V was on average 1.0 eV from the measured one and its dE/dP 7 meV per GPa, though a soft crystal's error per GPa can be many times that."}, "notes": ["The slopes leave out spin–orbit coupling, which can change them.", "The remaining notes are on the crystal's structure and ground state.", "The gap in r²SCAN is typically 20 to 30% too narrow, by our tests."], "caution": "Some of these results are doubtful; see the notes after them.", "structure": {"cell": {"a": 3.209, "b": 13.548, "c": 10.451}, "sites": [["Ca", "4a", 0, 0.1138, 0], ["Ca", "4a", 0, 0.1216, 0.4506], ["Zn", "4a", 0, 0.4904, 0.2413], ["Sn", "4a", 0, 0.228, 0.7044], ["O", "4a", 0, 0.0773, 0.681], ["O", "4a", 0, 0.2747, 0.3356], ["O", "4a", 0, 0.2796, 0.0681], ["O", "4a", 0, 0.3748, 0.6699], ["O", "4a", 0, 0.4977, 0.9277]], "relaxed_in": "r²SCAN", "starting_structure": "a calculated one from the Alexandria database"}, "values": {"gap_slope_with_pressure_meV_per_GPa": null, "gap_slope_with_log_volume_eV": null, "least_direct_gap_slope_with_log_volume_eV": null, "hydrostatic_bulk_modulus_GPa": null}, "ground_state": {"method": "r²SCAN", "program": "dft", "energy_above_hull_meV_per_atom": 79, "band_gap_eV": 2.6, "band_gap_with_spin_orbit_eV": 2.6, "magnetic_order": "none"}, "notes_on_the_results": {"notes": ["Under pressure the structure rearranges, with atoms moving by up to 0.25 Å, so the numbers that follow may be far off, and don't count as results. With 2% less and more volume (steps of 0.02 in ln V), and the shape and atoms relaxed, the pressure changes by −0.56 and −1.47 GPa, which is a bulk modulus of 22.8 GPa. Each 1% of volume changes a by 0.04%, b by −0.19% and c by 1.15%. The r²SCAN gap changes by −3 meV when squeezed and by −39 meV when stretched. Those make no single slope. The squeezed side alone gives a dE/d ln V of 0.13 eV and the stretched side −1.97, and neither counts as a result. The least direct gap changes by −3 meV when squeezed and by −39 meV when stretched. Those make no single slope. The squeezed side alone gives a dE/d ln V of 0.13 eV and the stretched side −1.97, and neither counts as a result.", "Its elastic constants didn't settle whether the structure is mechanically stable, and these results are for it with its symmetry kept."]}, "run_times": {"this_property": ["r²SCAN relaxation in a fixed cell, 8 runs (18 atoms, 180 k-points): from 23 s (6 steps) to 54 s (5 steps) on 16 vCPUs, summing to 5.5 min.", "r²SCAN single point with band energies, 3 runs (18 atoms, 81 k-points, bands at 28 k-points): 36 s each on 4 vCPUs (Intel Xeon), summing to 1.8 min.", "Together these used 96 vCPU-minutes."]}}